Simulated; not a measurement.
{"formula": "CsUSe2", "space_group": "P6_3/mmc", "property": "band gap", "method": {"name": "HSE06, without phonons or spin–orbit coupling", "program": "dft", "known_error": "We have no test on such magnets, and in our tests on four magnetic dioxides of actinides HSE06 missed the measured gap by 0.3 eV on average."}, "notes": ["HSE06 with spin–orbit coupling isn't set up here for magnets.", "Spin–orbit coupling, which is left out, splits a partly filled f shell, and may change this gap markedly.", "The remaining notes are on the crystal's structure and ground state.", "A partly filled 5f shell has several states in r²SCAN, and a calculation can end in one that is up to 0.1 eV per atom above the lowest, with another gap and another ranking of the magnetic orders.", "The ground state's moments on uranium are the spins alone, without the orbital moments that spin–orbit coupling brings. The real moments on uranium, and their order, may be quite different, or they may vanish.", "r²SCAN puts the filled 5f levels of uranium too high and the empty ones too low, which can close a gap, and then makes its magnetic order unreliable.", "r²SCAN+rVV10 can give a metal moments that are too large, or that the real one lacks, and can choose the wrong order."], "caution": "Some of these results are doubtful; see the notes after them.", "structure": {"cell": {"a": 4.296, "c": 16.793}, "sites": [["Cs", "2c", "1/3", "2/3", 0.25], ["U", "2a", 0, 0, 0], ["Se", "4f", "1/3", "2/3", 0.5966]], "relaxed_in": "r²SCAN+rVV10", "starting_structure": "a calculated one from the Alexandria database"}, "values": {"band_gap_eV": 0.67, "gap_type": "direct", "valence_top_at": "M", "conduction_bottom_at": "M", "least_direct_gap_eV": 0.67, "band_gap_with_spin_orbit_eV": null}, "ground_state": {"method": "r²SCAN+rVV10", "program": "dft", "energy_above_hull_meV_per_atom": 0, "band_gap_eV": 0.0, "band_gap_with_spin_orbit_eV": 0.0, "magnetic_order": "ferromagnetic", "kind_of_order_is_decided_in_this_method": false}, "notes_on_the_results": {"notes": ["Both edges belong to the majority spin.", "HSE06's state is the lower of two that were found with the d or f orbitals filled differently, by 129 meV per atom.", "The structure was relaxed as a metal's, since r²SCAN+rVV10 leaves it no gap.", "The remaining notes are on the crystal's structure and ground state.", "The magnetic order is undecided, since the lowest states are too close to rank with confidence.", "The ground state's bands, in r²SCAN+rVV10, touch or overlap only slightly, and that functional can close a real gap.", "Spin–orbit coupling takes the ground state's density of states at the Fermi level from 0.10 to 0.23 per eV per atom."]}, "run_times": {"this_property": ["HSE06 single point with band energies (8 atoms, 98 k-points, bands at 6 k-points, spin-polarised): 10 min on 16 vCPUs (Intel Xeon).", "HSE06 single point with band energies, 2 runs (8 atoms, 98 k-points, spin-polarised): 5.4 min (bands at 6 k-points) and 8.8 min (bands at 10 k-points) on 32 vCPUs (Intel Xeon).", "PBEsol+U single point, 2 runs (8 atoms, 16 k-points, spin-polarised): 15 to 64 s each on 4 vCPUs (Intel Xeon).", "PBEsol+U search for the lowest filling of the orbitals (8 atoms, 16 k-points, spin-polarised, light settings): 55 s on 4 vCPUs (Intel Xeon).", "Together these used 10 vCPU-hours."]}}